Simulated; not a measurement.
{"formula": "ScCu2Zn2", "space_group": "I4/mmm", "property": "electric field gradients and quadrupole couplings", "method": {"name": "r²SCAN", "program": "dft", "known_error": "In our tests on 74 crystals, 83 quadrupole couplings of various elements lay typically 10% from the measured ones, and within 25% four times in five, though small ones can be far off."}, "notes": ["The gradients are for atoms at rest. Vzz is the tensor's principal value of largest size. A coupling is the size of eQVzz/h, for the isotope's tabulated quadrupole moment Q (Stone, IAEA, INDC(NDS)-0833, 2021)."], "caution": "Some of these results are doubtful; see the notes after them.", "structure": {"cell": {"a": 3.664, "c": 11.374}, "sites": [["Sc", "2a", 0, 0, 0], ["Cu", "4e", 0, 0, 0.3973], ["Zn", "4d", 0, 0.5, 0.25]], "relaxed_in": "r²SCAN", "starting_structure": "a calculated one from the Alexandria database"}, "values": {"sites": {"Sc": {"Vzz_1e21_V_per_m2": 3.56, "asymmetry": 0.0, "isotope": "45Sc", "quadrupole_coupling_size_MHz": 18.9, "highest_NQR_line_MHz": 4.05}, "Cu": {"Vzz_1e21_V_per_m2": -3.88, "asymmetry": 0.0, "Vzz_axis": "along c (towards a neighbouring Cu)", "isotope": "63Cu", "quadrupole_coupling_size_MHz": 20.6, "highest_NQR_line_MHz": 10.3}, "Zn": {"Vzz_1e21_V_per_m2": -2.96, "asymmetry": 0.0, "isotope": "67Zn", "quadrupole_coupling_size_MHz": 8.74, "highest_NQR_line_MHz": 2.62}}}, "ground_state": {"method": "r²SCAN", "program": "dft", "energy_above_hull_meV_per_atom": 101, "magnetic_order": "none"}, "notes_on_the_results": {"notes": ["By Löwdin's projections, Cu's d orbitals hold 9.76 electrons, and dxy + dx²−y² − (dxz + dyz)/2 − dz² is 0.00, with z along the axis of Vzz. These counts move charge from anions to cations, so they compare only between sites with like neighbours, and to about 0.03 electron. A positive imbalance makes Vzz more positive, but uneven p orbitals, which aren't counted, often outweigh it.", "At Sc and Zn, a coarser mesh of k-points may change the gradient by up to a quarter, or by 0.04 × 10²¹ V/m² where it is small."]}, "run_times": {"this_property": ["r²SCAN single point with electric field gradients (5 atoms, 6,561 k-points): 21 s on 16 vCPUs (Intel Xeon).", "r²SCAN single point with electric field gradients (5 atoms, 2,304 k-points): 22 s on 4 vCPUs (Intel Xeon).", "r²SCAN single point (5 atoms, 1,125 k-points): 21 s on 4 vCPUs (Intel Xeon).", "Together these used 8.5 vCPU-minutes."]}}